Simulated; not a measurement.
{"material": "amorphous Sn₇₄Zn₁₇Ge₉ oxide", "nominal_atomic_percent": {"Ge": 3.18, "O": 64.66, "Sn": 26.15, "Zn": 6.01}, "how_its_cells_were_made": "The learned potential PET-MAD-S 1.6 cooled 6 melts of about 100 atoms (starting temperature 3200 to 3700 K) at 71 to 82 K/ps, with its pressure corrected to DFT's, to 45% of their starting temperature, and then to 300 K in a few ps. VASP, in r²SCAN+rVV10 without spin, then relaxed each glass's atoms and volume at 0 K. Springs kept the hot anions from pairing. So fast a quench leaves more disorder than a real glass has, and the composition may really crystallise or unmix.", "cell": "Number 6 of 6. One cell's values scatter about the glass's.", "atoms_in_the_cell": {"Ge": 3, "O": 64, "Sn": 26, "Zn": 6}, "structure": {"method": "A learned potential's quench, last relaxed in r²SCAN+rVV10 by our DFT code.", "cubic_cell_side_angstrom": 10.734, "positions_angstrom": {"Ge": [[8.2, 1.59, 6.46], [2.97, 1.97, 8.98], [0.36, 3.86, 5.38]], "O": [[0.26, 9.81, 0.46], [0.51, 10.29, 6.08], [9.57, 2.63, 6.8], [6.33, 7.96, 1.74], [8.17, 9.85, 10.29], [8.9, 2.95, 0.66], [7.32, 2.21, 9.49], [0.83, 1.87, 1.62], [0.27, 7.02, 3.24], [6.39, 0.61, 1.21], [1.63, 1.33, 7.69], [10.68, 10.08, 3.62], [4.29, 3.4, 5.57], [1.59, 5.05, 4.79], [3.28, 4.24, 0.46], [10.0, 1.12, 9.57], [6.38, 4.85, 8.91], [5.51, 0.39, 4.53], [9.15, 7.97, 1.86], [1.33, 5.78, 9.45], [7.98, 5.65, 0.94], [4.66, 7.38, 7.81], [3.75, 1.14, 1.78], [4.42, 2.23, 10.15], [7.67, 9.63, 3.85], [8.77, 4.15, 3.12], [6.5, 7.54, 9.58], [1.5, 7.49, 0.91], [6.43, 5.19, 6.35], [9.54, 4.32, 9.04], [1.08, 3.86, 7.04], [8.76, 1.0, 2.19], [9.53, 8.0, 5.4], [8.52, 6.57, 7.44], [4.0, 9.23, 0.7], [4.23, 1.9, 7.64], [4.57, 8.26, 3.85], [6.17, 2.75, 2.96], [1.63, 2.98, 9.61], [0.1, 9.08, 8.41], [5.4, 5.6, 3.56], [3.58, 6.05, 6.01], [8.51, 10.64, 6.98], [8.46, 1.18, 4.75], [9.55, 7.29, 10.12], [7.86, 6.34, 3.7], [2.58, 8.52, 8.76], [3.29, 3.44, 3.03], [0.25, 2.64, 4.17], [2.09, 8.1, 5.29], [2.91, 6.13, 2.64], [5.26, 10.1, 9.27], [3.44, 10.0, 6.33], [6.22, 7.87, 5.82], [6.61, 2.24, 6.57], [9.93, 5.19, 5.35], [0.76, 6.61, 7.17], [2.63, 0.37, 9.79], [3.88, 4.49, 8.37], [2.58, 1.08, 4.61], [0.18, 4.76, 1.57], [3.96, 6.77, 0.07], [2.23, 9.25, 2.77], [5.98, 4.16, 0.79]], "Sn": [[0.45, 6.89, 5.2], [9.51, 6.0, 2.34], [4.61, 0.31, 0.15], [0.3, 8.79, 2.1], [10.11, 6.22, 8.62], [6.97, 0.84, 3.25], [6.57, 6.73, 7.7], [7.78, 4.04, 10.17], [6.85, 4.65, 2.62], [1.72, 10.06, 7.77], [4.25, 1.32, 5.68], [9.97, 2.7, 2.36], [3.61, 7.88, 2.04], [2.34, 5.44, 7.65], [0.02, 2.64, 8.45], [1.8, 10.0, 4.59], [6.59, 7.94, 3.74], [4.14, 8.05, 5.89], [3.61, 4.94, 4.25], [4.47, 2.97, 1.48], [8.16, 1.04, 0.16], [5.43, 3.7, 7.28], [1.88, 5.52, 0.8], [9.32, 9.93, 5.14], [4.44, 8.33, 9.6], [7.83, 7.97, 0.32]], "Zn": [[0.95, 8.37, 10.0], [9.29, 10.08, 8.72], [4.74, 5.13, 10.15], [8.14, 5.69, 5.59], [2.17, 1.87, 2.92], [0.95, 0.79, 0.08]]}}, "density": {"method": "The volume that VASP's r²SCAN+rVV10 gave after the learned potential's quench.", "known_error": "It was 4% from the measured density (root mean square) in 45 oxide glasses and dense films.", "g_per_cm3": 6.34}, "thermal_conductivity": {"method": "Calculated by the harmonic theory of Allen and Feldman, in r²SCAN+rVV10 without spin, by our plane-wave PAW DFT code. That relaxed the cell's atoms again at its volume, to 0.003 eV/Å, and found its force constants by perturbation theory, at 500 eV and Γ. They were interpolated to 4×4×4 wavevectors, with the long-ranged forces of the Born charges. A mode's diffusivity sums its couplings to the others by the heat flux, and we gave that sum's delta function a Gaussian's standard deviation of 1.1 meV, which is four spacings of the lower half of the modes. The modes have Bose–Einstein statistics, and the structure is frozen at every temperature. Anharmonicity, the long free paths of sound waves, any electrons' heat and a film's interfaces are left out.", "known_error": "It usually reads low, and it failed its check on films. For about 55 bulk oxide glasses at room temperature, it gave a median 0.8 of the measured value, and 0.65 to 1.1 for eight in ten. About a quarter of those were measured as diffusivities, which we multiplied by our own heat capacities. For 19 oxide and nitride films the median was 0.8 too, but that range was 0.5 to 1.6, and it predicted the changes between one laboratory's films no better than assuming none. In–Zn and In–Ga–Zn oxides read 0.45 to 0.75, and no oxide of Hf or Zr could be checked. Other temperatures are nearly unchecked, and the cold values can be much lower still, as Si₃N₄'s was at 100 K.", "at_300_k_w_per_m_k": 0.793, "along_x_y_and_z_at_300_k_w_per_m_k": [0.864, 0.701, 0.814], "by_temperature_w_per_m_k": {"100 K": 0.444, "150 K": 0.585, "200 K": 0.681, "250 K": 0.747, "300 K": 0.793, "400 K": 0.85, "500 K": 0.881, "600 K": 0.899}}, "dielectric_response": {"method": "Perturbation theory in r²SCAN+rVV10 by our DFT code, on a shifted 2×2×2 mesh, with the ions' part from the harmonic modes at Γ. One soft mode can dominate that part in a cell.", "known_error": "These weren't themselves checked against measurements. In 356 oxide cells both constants were a median 2% above those of a method in VASP, whose static constant erred by about 25% against measured oxides. That one was 1.6 to 1.8 times too high for five of nine films with much La or Zr, and only 0.4 to 0.6 of the four highest measured constants, those of Nb₂O₅, SrTa₂O₆, LaLuO₃ and a bismuth borate.", "electronic_dielectric_constant": 4.3, "static_dielectric_constant": 16.9, "mean_born_charges_e": {"Ge": 3.6, "O": -2.05, "Sn": 4.12, "Zn": 2.2}}, "run_times": ["r²SCAN+rVV10 relaxation, perturbation theory with a field and Allen–Feldman sums in our DFT code (99 atoms): 599 s on 16 vCPUs (AMD EPYC)."]}